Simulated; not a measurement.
{"formula": "Sc5ZrAl2", "space_group": "Pbam", "property": "magnetic ground state among collinear orders", "method": {"name": "r²SCAN", "program": "dft", "known_error": "On metals with no moment on V to Ni or in an f shell in our tests, it told rightly whether a magnet has a net moment or is an antiferromagnet in 4 of 7, gave moments to 7 of 18 that have no magnetic order, and made weak magnets' moments several times too large. Its competing phases and elements may have used any of our builds. Put on one zero, their energies agreed within 0.13 meV per atom in nine of ten, but about one magnetic run in fifty ended in another state."}, "notes": ["The moments are spins alone, and a site's is that within a sphere whose radius is about 0.4 of its atom's shortest bond.", "A label such as Sc3 counts that element's sites, in the structure's order."], "caution": "Some of these results are doubtful; see the notes after them.", "values": {"magnetic_order": "antiferromagnetic", "kind_of_order_is_decided_in_this_method": false, "net_moment_μB_per_formula_unit": 0.0, "site_moments_μB": {"Sc3": [0.41, -0.41]}, "list_of_orders": [{"order": "parallel spins (0.4 μB on Sc and 0.5 μB on Zr)", "energy_meV_per_magnetic_atom": 0}, {"order": "the ground state's order (spins opposed in half of the Sc3–Sc3 pairs at 4.40 Å and none at 4.47 Å)", "energy_meV_per_magnetic_atom": 3.7}, {"order": "spins opposed in all of the Sc1–Sc1 pairs at 4.41 Å and all of the Sc2–Sc2 pairs at 4.41 Å (0.4 μB on Zr)", "energy_meV_per_magnetic_atom": 17.4}]}, "structure": {"cell": {"a": 6.265, "b": 12.537, "c": 4.399}, "sites": [["Sc", "2a", 0, 0, 0], ["Sc", "4g", 0.0055, 0.251, 0], ["Sc", "4h", 0.2462, 0.3792, 0.5], ["Zr", "2c", 0, 0.5, 0], ["Al", "4h", 0.2473, 0.6251, 0.5]], "relaxed_in": "r²SCAN", "starting_structure": "a calculated one from the Alexandria database"}, "ground_state": {"method": "r²SCAN", "program": "dft", "energy_above_hull_meV_per_atom": 42}, "notes_on_the_results": {"notes": ["By their coarse meshes of k-points, the list's energies can be several meV off.", "The magnetic order is undecided, since the lowest states are too close to rank with confidence. One of them has a net moment of 3.4 μB per formula unit, and the values are for another. Spins are parallel out to 4.32 Å, and opposed in 2/3 of the Sc3–Sc3 pairs at 4.40 Å and in none at 4.51 Å. The spins form alternating (001) layers, 4.4 Å apart. DFT often gives a metal weak moments that the real one lacks, so this one's may not be real.", "This is the lowest state found from 39 collinear starts. The list's distances and energies, per magnetic atom, are from rougher runs with fewer k-points, on the structure relaxed from parallel spins. With the two compared states relaxed and with the full k-points, this state lies 1.1 meV per magnetic atom below parallel spins. The list leaves out further states, from +20 up. The atoms that count as magnetic here are 2/5 of the Sc."]}}